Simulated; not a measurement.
{"formula": "Li3Cr2TiO6", "space_group": "P-1", "property": "Bader charges", "method": {"name": "r²SCAN+U (U = 1 eV on Cr and 1.4 eV on Ti), with Bader's analysis of the density", "program": "our DFT code", "known_error": "In our tests on over 100 crystals, our DFT code's and VASP's mean charges of an element differed by 0.01 e in the median, and by about 0.3 e at most, in perchlorates, where our DFT code's match a calculation with all the electrons."}, "notes": ["Sites are numbered by element in the order of the structure's list, and are given only where an element's atoms differ by 0.05 e or more.", "A Bader charge is not an oxidation state: in a salt it's usually smaller, and in an alloy it also counts how the atoms share the space.", "Our own script averages the atoms' charges, and gives any maximum of the density on a bond between two like atoms of a non-metal or metalloid to those atoms.", "The remaining notes are on the crystal's structure and ground state.", "The crystal's structure is within 0.1 Å of space group C2/m.", "In our tests on oxides, the gap in r²SCAN with a U missed measured ones by 0.5 eV on average, and was about as often too wide as too narrow.", "r²SCAN+U can choose the wrong magnetic order, or give one to a crystal that really has none.", "With a U, an order of the d orbitals can distort a crystal far more than it really does."], "caution": "The crystal's structure or ground state is in some doubt; see the notes after the results.", "structure": {"cell": {"a": 2.929, "b": 5.874, "c": 6.603, "alpha": 103.36, "beta": 102.76, "gamma": 90.59}, "sites": [["Li", "1a", 0, 0, 0], ["Li", "2i", 0.3317, 0.6654, 0.6569], ["Cr", "2i", 0.3279, 0.1665, 0.6649], ["Ti", "1c", 0, 0.5, 0], ["O", "2i", 0.1636, 0.599, 0.3316], ["O", "2i", 0.1796, 0.0692, 0.3462], ["O", "2i", 0.4891, 0.743, 0.0119]], "relaxed_in": "r²SCAN+U (U = 1 eV on Cr and 1.4 eV on Ti)", "starting_structure": "a calculated one from the Materials Project"}, "values": {"mean_charges_e": {"Li": 0.9, "Cr": 1.8, "Ti": 2.0, "O": -1.39}, "charges_of_unlike_sites_e": {"O1": -1.4, "O2": -1.35, "O3": -1.41}, "mean_basin_volumes_Å3": {"Li": 2.9, "Cr": 7.6, "Ti": 7.7, "O": 12.6}}, "ground_state": {"method": "r²SCAN+U", "program": "our DFT code", "energy_above_hull_meV_per_atom": 27, "magnetic_order": "antiferromagnetic"}, "notes_on_the_results": {"notes": ["The remaining notes are on the crystal's structure and ground state.", "The crystal's relaxation began in space group C2/m with 12 atoms in the primitive cell, and didn't keep that symmetry.", "The lowest calculated mixture of competing phases rests on the fitted energy of Cr, with which that metal's compounds are usually off by 0.1 eV for each of its atoms, and seldom by over 0.3. Alloys and other metal-rich compounds of Cr are left out in r²SCAN+U, and one of them might lower the mixture."]}, "run_times": {"this_property": ["Our DFT code, r²SCAN+U single point with Bader charges (24 atoms, 240 k-points, spin-polarised): 1.8 min on 16 vCPUs (Intel Xeon)."]}}